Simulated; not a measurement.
{"formula": "HfRhPdAu", "space_group": "Pmmm", "property": "vacancy", "of": {"defect": "Au vacancy", "ends_as": "Pd on Au's site beside a vacancy of Pd", "charge": 0}, "method": {"name": "r²SCAN supercell, relaxed in a fixed cell", "program": "dft", "known_error": "In 25 pure metals the vacancy's energy was 0.3 eV from the measured one on average and up to 1.1 eV off; no alloy or metallic compound was checked, and of magnetic compounds only two oxides, whose O vacancies were 0.3 and 0.9 eV too high."}, "notes": ["It is in a supercell of 48 atoms that repeats every 9.6 Å.", "In the compound the chemical potential of Au is at most its element's, and wherever it is lower, the vacancy costs less by as much.", "The values leave out spin–orbit coupling."], "structure": {"cell": {"a": 3.82, "b": 4.001, "c": 4.207}, "sites": [["Hf", "1a", 0, 0, 0], ["Rh", "1f", 0.5, 0.5, 0], ["Pd", "1d", 0.5, 0, 0.5], ["Au", "1g", 0, 0.5, 0.5]], "relaxed_in": "r²SCAN", "starting_structure": "a calculated one from the Alexandria database"}, "values": {"formation_energy_with_its_atom_put_in_its_element_eV": 1.42, "the_same_with_no_atom_moved_eV": 1.95, "element_as": "fcc Au (space group Fm-3m)", "change_of_net_moment_muB": 0.0}, "ground_state": {"method": "r²SCAN", "program": "dft", "energy_above_hull_meV_per_atom": 0, "magnetic_order": "none"}, "notes_on_the_results": {"notes": ["Relaxing moves the nearest atoms: 4 Pd by 0.01 to 2.71 Å inwards; 4 Rh by under 0.01 Å on average; 4 Hf by 0.07 Å inwards on average. One Pd atom moves into the empty site and leaves its own, so the defect is an antisite beside a vacancy of Pd. The distances that shorten by 0.4 Å or more, to under 3.6 Å, are 2 Hf–Pd from 4.91 to 2.88 Å, 1 Pd–Pd from 4.00 to 2.75 Å, 1 Pd–Pd from 3.82 to 2.75 Å, 1 Pd–Pd from 5.53 to 2.81 Å and 2 Pd–Rh from 4.80 to 2.86 Å.", "A learned potential (PET-OMat) gave DFT its first guess, and found no other low minimum by pushing the atoms around this vacancy. The potential also relaxed nearby atoms of other elements into the empty site. Only its lowest result was a further starting structure for DFT, with one Pd moved in from 2.8 Å away. That led to the lowest form. A form with the site still empty could persist behind a barrier, which wasn't calculated. Such a search can miss a still lower form. Also relaxed: the same site from its first guess, 0.31 eV higher (its largest move is Hf's 0.10 Å).", "The remaining notes are on the crystal's structure and ground state.", "Spin–orbit coupling takes the ground state's density of states at the Fermi level from 0.13 to 0.10 per eV per atom."]}, "run_times": {"this_property": ["The learned potential PET-OMat, relaxations of a supercell with a vacancy (47 atoms, 1 defect position): 20 s on 16 vCPUs (Intel Xeon).", "r²SCAN relaxation in a fixed cell (47 atoms, 3×3×3 k-mesh, 4 steps): 72 s on 16 vCPUs (Intel Xeon).", "r²SCAN single point, 5 runs: from 21 s (4 atoms, 2,520 k-points) to 6.4 min (47 atoms, 210 k-points) on 16 vCPUs, summing to 12 min.", "r²SCAN single point (4 atoms, 324 k-points): 6 s on 4 vCPUs (AMD EPYC).", "r²SCAN relaxation in a fixed cell, 2 runs (3×3×3 k-mesh, 4 steps): 1.9 min (47 atoms) and 2.3 min (48 atoms) on 16 vCPUs (Intel Xeon).", "r²SCAN single point, 3 runs (47 atoms): from 2.4 min (3×3×3 k-mesh, spin-polarised) to 14 min (210 k-points) on 16 vCPUs (Intel Xeon), summing to 21 min.", "Together these used 10 vCPU-hours.", "Its runs, timed or not, include those on the perfect crystal, but not any shared ones behind its element's energy.", "Besides those, the learned potential PET-OMat, relaxations with an atom of another element moved into the empty site: 4 min on 16 vCPUs (AMD EPYC), for 64 vacancies at once."]}}